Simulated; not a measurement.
{"formula": "TaRh6Zn5", "space_group": "Cmmm", "property": "Bader charges", "method": {"name": "r²SCAN, with Bader's analysis of the density", "program": "our DFT code", "known_error": "In our tests on over 100 crystals, our DFT code's and VASP's mean charges of an element differed by 0.01 e in the median, and by about 0.3 e at most, in perchlorates, where our DFT code's match a calculation with all the electrons."}, "notes": ["Sites are numbered by element in the order of the structure's list, and are given only where an element's atoms differ by 0.05 e or more.", "A Bader charge is not an oxidation state: in a salt it's usually smaller, and in an alloy it also counts how the atoms share the space.", "Our own script averages the atoms' charges, and gives any maximum of the density on a bond between two like atoms of a non-metal or metalloid to those atoms.", "Electrons between the atoms, as in an electride, count as an atom's unless the density has a maximum there.", "The values leave out spin–orbit coupling."], "values": {"mean_charges_e": {"Ta": 1.6, "Rh": -0.62, "Zn": 0.43}, "charges_of_unlike_sites_e": {"Rh1": -0.68, "Rh2": -0.6}, "mean_basin_volumes_Å3": {"Ta": 12.0, "Rh": 16.5, "Zn": 10.7}}, "structure": {"cell": {"a": 4.271, "b": 12.729, "c": 6.044}, "sites": [["Ta", "2a", 0, 0, 0], ["Rh", "4l", 0, 0.5, 0.2523], ["Rh", "8n", 0, 0.1665, 0.2512], ["Zn", "2d", 0, 0, 0.5], ["Zn", "4i", 0, 0.3319, 0], ["Zn", "4j", 0, 0.3337, 0.5]], "relaxed_in": "r²SCAN", "starting_structure": "a calculated one from the Alexandria database"}, "ground_state": {"method": "r²SCAN", "program": "our DFT code", "energy_above_hull_meV_per_atom": 0, "magnetic_order": "none"}, "run_times": {"this_property": ["Our DFT code, r²SCAN single point with Bader charges (12 atoms, 540 k-points): 49 s on 4 vCPUs (AMD EPYC)."]}}